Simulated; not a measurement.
{"formula": "CoW2Cl10", "space_group": "Cc", "property": "band gap and magnetic moments under pressure", "method": {"name": "r²SCAN+U+rVV10 (U = 2.3 eV on Co and 3 eV on W), from cells of slightly less and more volume with the shape and atoms relaxed, at 0 K", "program": "dft", "known_error": "In our tests of r²SCAN on nine mostly stiff crystals without moments, the gap's dE/d ln V was on average 1.0 eV from the measured one and its dE/dP 7 meV per GPa, though a soft crystal's error per GPa can be many times that, and those tests say nothing of a magnet's slopes."}, "notes": ["Its molecules, chains or layers are only weakly bound to one another, so the modulus, and any slope per GPa, is rough.", "The slopes leave out spin–orbit coupling, which can change them.", "The remaining notes are on the crystal's structure and ground state.", "The magnetic orders were compared without spin–orbit coupling, which is strong on W, and can change which is lowest.", "r²SCAN+U+rVV10 can choose the wrong magnetic order, or give one to a crystal that really has none.", "With a U, an order of the d orbitals can distort a crystal far more than it really does."], "caution": "The crystal's structure or ground state is in some doubt; see the notes after the results.", "structure": {"cell": {"a": 6.169, "b": 17.815, "c": 11.764, "beta": 101.45}, "sites": [["Co", "4a", 0, 0.0404, 0], ["W", "4a", 0.0034, 0.2452, 0.0012], ["W", "4a", 0.0045, 0.4516, 0.0019], ["Cl", "4a", 0.1123, 0.1524, 0.8833], ["Cl", "4a", 0.1165, 0.3452, 0.8838], ["Cl", "4a", 0.1359, 0.0466, 0.3784], ["Cl", "4a", 0.1365, 0.4533, 0.3837], ["Cl", "4a", 0.1605, 0.2486, 0.388], ["Cl", "4a", 0.3468, 0.2506, 0.1142], ["Cl", "4a", 0.3669, 0.045, 0.1197], ["Cl", "4a", 0.3739, 0.4533, 0.1253], ["Cl", "4a", 0.3921, 0.1549, 0.6192], ["Cl", "4a", 0.3931, 0.3473, 0.619]], "relaxed_in": "r²SCAN+U+rVV10 (U = 2.3 eV on Co and 3 eV on W)", "starting_structure": "a calculated one from the Materials Project"}, "values": {"gap_slope_with_pressure_meV_per_GPa": -64.6, "gap_slope_with_log_volume_eV": 1.05, "least_direct_gap_slope_with_log_volume_eV": 1.14, "log_moment_slope_with_log_volume": 0.02, "hydrostatic_bulk_modulus_GPa": 16.3}, "ground_state": {"method": "r²SCAN+U+rVV10", "program": "dft", "energy_above_hull_meV_per_atom": 18, "band_gap_eV": 0.54, "band_gap_with_spin_orbit_eV": 0.48, "magnetic_order": "ferrimagnetic", "kind_of_order_is_decided_in_this_method": false}, "notes_on_the_results": {"notes": ["With 2% less and more volume (steps of 0.02 in ln V), and the shape and atoms relaxed, in the same magnetic order, the pressure changes by +0.35 and −0.30 GPa, which is a bulk modulus of 16.3 GPa. Each 1% of volume changes a by 0.32%, b by 0.16% and c by 0.52%, and the angles too.", "The r²SCAN+U+rVV10 gap changes by −20 meV when squeezed and by +22 meV when stretched, so dE/d ln V is 1.05 eV and dE/dP is −64.6 meV per GPa.", "The least direct gap changes by −22 meV when squeezed and by +23 meV when stretched, so its dE/d ln V is 1.14 eV and its dE/dP is −69.8 meV per GPa.", "The integral of the spin density's size, which is 0.56 μB per atom, changes by −0.04% when squeezed and by +0.04% when stretched, so d ln m/d ln V is 0.02. The net moment doesn't change.", "The remaining notes are on the crystal's structure and ground state.", "The crystal's relaxation moved far from the starting structure.", "The crystal's structure is within 0.1 Å of space group C2/c.", "The crystal's relaxation began in space group C2/c with 26 atoms in the primitive cell, and didn't keep that symmetry.", "The magnetic order is undecided, since the lowest states are too close to rank with confidence.", "A U works against bonds between atoms of Mo or W, and favours moments in their place. In this crystal, atoms of Mo or W have moments, and their polyhedra share edges or faces. Not all such neighbours really bond. But if these do, their moments, their couplings and the gap may be false, and a form with shorter bonds may be more stable.", "The gap in r²SCAN+U+rVV10 may be too narrow, but a U on Mo or W can also open a gap in a crystal that is really a metal."]}, "run_times": {"this_property": ["r²SCAN+U+rVV10 relaxation in a fixed cell, 9 runs (26 atoms, 72 k-points, spin-polarised): from 67 s (1 step) to 5.4 min (7 steps) on 16 vCPUs (AMD EPYC), summing to 31 min.", "r²SCAN+U+rVV10 single point with band energies, 3 runs (26 atoms, 72 k-points, bands at 56 k-points, spin-polarised): 85 to 95 s each on 16 vCPUs (AMD EPYC), summing to 4.5 min.", "Together these used 9.5 vCPU-hours."]}}